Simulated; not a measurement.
{"formula": "KHgF6", "space_group": "P-1", "property": "refractive index and optical absorption", "method": {"name": "r²SCAN by independent particles, moved to HSE06's gap, without excitons, local fields, phonons or spin–orbit coupling", "program": "dft", "known_error": "We have no test on magnets, and in our tests on 54 other crystals with direct gaps over 1.2 eV, it missed the refractive index measured below the gap by 3% on average."}, "notes": ["The onsets share the error of HSE06's gap. We have no test on such magnets, and in our tests on 44 magnetic insulators of 3d metals HSE06 missed the measured gap by 0.7 eV on average.", "The remaining notes are on the crystal's structure and ground state.", "Where the moments lie on non-metals, the gap in r²SCAN can be far narrower than a hybrid functional's.", "r²SCAN can choose the wrong magnetic order, or give one to a crystal that really has none."], "caution": "Some of these results are doubtful; see the notes after them.", "values": {"refractive_index_at_long_wavelengths": 1.99, "electronic_permittivity": 3.97, "refractive_index_at_589_nm": 2.5, "refractive_index_at_589_nm_by_polarisation": {"perpendicular to the bc plane": 1.92, "at 33° from c": 2.28, "at 47° from b": 3.13}, "birefringence_at_long_wavelengths": 0.393, "birefringence_at_589_nm": 1.209, "abbe_number": null, "onset_of_direct_absorption_at_1_per_μm_eV": 2.17, "onset_above_band_gap_eV": 0.03, "onset_of_direct_absorption_at_10_per_μm_eV": 2.36, "direct_absorption_at_589_nm_per_μm": 0, "efficiency_of_an_ideal_solar_cell_0.5_μm_thick_by_direct_absorption_percent": 17.2}, "structure": {"cell": {"a": 4.766, "b": 5.437, "c": 5.766, "alpha": 76.37, "beta": 66.01, "gamma": 78.76}, "sites": [["K", "1a", 0, 0, 0], ["Hg", "1h", 0.5, 0.5, 0.5], ["F", "2i", 0.0666, 0.5125, 0.7216], ["F", "2i", 0.4354, 0.8001, 0.2064], ["F", "2i", 0.4651, 0.2394, 0.3403]], "relaxed_in": "r²SCAN", "starting_structure": "a calculated one from the Alexandria database"}, "ground_state": {"method": "r²SCAN", "program": "dft", "energy_above_hull_meV_per_atom": 49, "magnetic_order": "antiferromagnetic"}, "notes_on_the_results": {"notes": ["Every transition is moved up by 1.20 eV, which makes the least direct gap 2.17 eV, as in HSE06. The band gap in HSE06 is 2.14 eV, and without phonons nothing is absorbed between the two.", "The transition across r²SCAN's least direct gap is weak: its Kane energy 2|p|²/m is 0.01 eV, as a mean over polarisations. No transition at that point up to 3.0 eV higher has a mean Kane energy of 1 eV.", "Some polarisation reaches 1 per μm at 2.17 eV, and at 2.74 eV all of them do, a spread of 0.57 eV. The first polarisation lies at 28° from b and the last at 50° from a, 39° apart. In between, the strongest absorption falls back to 0.20 per μm, at 2.67 eV.", "Up to 9 eV, the mean ε₂, smoothed by 0.1 eV, has 5 peaks, of which the lowest in energy and the most prominent are 4.8 at 2.4 eV, 8.8 at 3.3 eV, 1.8 at 4.4 eV and 15 at 5.7 eV.", "The mean index doesn't rise from 656 nm to 486, where it is 2.29 and 1.39, so it has no Abbe number.", "Sunlight (AM1.5G) offers 11.7 mA/cm² above the band gap of 2.14 eV, of which a film 500 nm thick on a mirror, with no reflection at its front, absorbs 10.2. With only the radiative loss of a perfect absorber with that gap, a film's efficiency would be 17.2%. That is as uncertain as the absorption near the edge.", "The shift exceeds the gap that it corrects, so the strength of the absorption near the edge is uncertain. Where that absorption is strong, the index is uncertain too, even at long wavelengths. In a magnet one shift for all transitions is crude, and those within an ion's own shell, which colour many such crystals, are missing. If p, d or f levels of Hg form a band edge, spin–orbit coupling mixes them, which can brighten a weak or forbidden transition, though not one that parity forbids, and can shrink the spread between polarisations.", "The remaining notes are on the crystal's structure and ground state.", "The crystal's relaxation moved far from the starting structure.", "Started from a learned potential's guess instead, DFT relaxes the crystal into another form, with space group P-1 and 17.49 Å³ per atom, which is 7 meV per atom lower, and which the energy above the hull doesn't count."]}, "run_times": {"this_property": ["HSE06 single point with band energies (16 atoms, 32 k-points, bands at 6 k-points, spin-polarised): 49 s on 16 vCPUs (Intel Xeon).", "r²SCAN single point with independent-particle optics (16 atoms, 168 k-points, 125 bands, k·p interpolation between the k-points, spin-polarised): 81 s on 16 vCPUs (Intel Xeon).", "r²SCAN single point with independent-particle optics (16 atoms, 168 k-points, 1 k-point for the optics, 22 empty bands, spin-polarised): 65 s on 16 vCPUs (Intel Xeon).", "Together these used 52 vCPU-minutes."]}}